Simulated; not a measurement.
{"step": "Si3H8* + Cl* → SiH3SiH2SiH2* + HCl*", "face": "δ-Ni₂Si(100)", "about": "Part of a network of reactions for the thermal atomic layer deposition of Ni2Si on itself. The slab was cut from the crystal at rev-vdW-DF2's lattice (a = 5.016, b = 3.715, c = 7.040 Å), and is 6.9 Å thick, with its lowest 44% of atoms held and Ni outermost. In rev-vdW-DF2 it had the lowest surface energy, by only 1 to 3%, of 57 endings of 9 low-index faces that aren't polar, each in its smallest cell, at chemical potentials midway between those of the film's equilibria with its two neighbouring solids. In rev-vdW-DF2's tests of this slab with Cl, CO and an adatom, a finer k-mesh than the energies' moved an energy of adsorption by up to 0.007 eV (0.5%), a wider cell (where the site was the same) by 0.009 eV (0.7%), and more held layers by 0.07 eV (5.0%), where the percentages are of those energies' mean size. The film is taken to be this form of the crystal, though it may grow in another, or be amorphous.", "method": "Plane-wave PAW DFT in our DFT code. rev-vdW-DF2 made the structures and vibrations, from starts that learned potentials proposed, and r²SCAN+rVV10, optB88-vdW and RPBE are single points on those structures. optB88-vdW is close kin to rev-vdW-DF2, so their agreement shows little, and RPBE has no dispersion, so it binds large fragments too weakly. A star marks what is adsorbed. Each fragment is alone in its cell on a clean face, where a film that grows is crowded and rough. Energies are electronic, with no zero-point energy unless they say so. The slab is Ni48Si24, with its lowest 32 atoms held, in a cell of 1.05 nm² by 25 Å, with a dipole correction. Its k-mesh is 2×2 shifted for structures and 3×3 for energies, which are extrapolated from a Gaussian smearing of 0.2 eV. Each energy had a search for lower electronic states. rev-vdW-DF2's also tested for a magnet, and the other methods have spin only where it found one. Wavenumbers are with the slab held still, so by the reduced mass the stretch of a bond to one of its atoms is too low, by up to about half where that atom is much the lighter. Reactants and products are each at their lowest found, and apart, from runs that aren't among those timed here. For a metal complex that any cycle doses, a whole silane, H2, O2, O3 and N2O, that is only among the forms in which it lands from the gas. Atoms count as bonded within 1.22 times the sum of their covalent radii plus 0.1 Å, and hollows of different stacking aren't told apart.", "search": "The learned potential PET-MAD began 18 scans and 40 guesses with the bonds half made, and refined the lowest, which it also tried at 24 other places. Another learned potential climbed from 32 copies of the lowest tops. DFT tried 2 of the lowest paths, and a lower one may exist. Moves between sites and conformers are taken to be faster than the step. One calculator jumped between all these structures, which is the likely cause of any warning on its trajectory's energy.", "known_errors": ["Against 15 barriers of small molecules on Ru, Rh, Ir and NiAl, derived from measurements (three are those of functionals that match molecular beams, one of them RPBE), the mean absolute error was 0.41 eV (46% of the mean size) in rev-vdW-DF2, 0.50 (55%) in r²SCAN+rVV10, 0.35 (39%) in optB88-vdW and 0.16 (18%) in RPBE. On average rev-vdW-DF2 put the 7 from the gas 0.56 eV (77%) too low, the 5 splittings on the surface 0.29 eV (31%) too low and the 3 recombinations 0.28 eV (22%) too high. In rev-vdW-DF2, 29 differences between them of over 0.2 eV (0.87 on average) were 58% off, and 86% had the right sign. So rev-vdW-DF2 missed our pass mark (0.2 eV and 25%, with differences under 50% off and 85% right in sign). RPBE met it. Trends between faces are barely tested. No measured case had a halogen, a precursor or a large ligand, or was on Mo or a silicide.", "A random 162 steps were searched again on PET-MAD alone, about three times as hard and from another seed. In rev-vdW-DF2 its top was over 0.1 eV lower (about 14% of a typical barrier) in 24, and that much higher in 11. Only 10 of the lower ones were converged saddles that lead to the products, and those were at most 0.5 eV lower.", "As a test of the program alone, VASP made r²SCAN+rVV10 single points on the same structures for 1099 steps of smaller fragments without spin. Its barriers differed from our DFT code's by a mean 0.004 eV (0.6% of their mean size), and by at most 0.03."], "outcome": "On the lowest proposed path DFT couldn't converge this step's saddle, so the barrier is only an estimate, which may be too high or too low. The top is no stationary point: DFT relaxed it with its reacting coordinates held where PET-MAD's path was highest, and with springs on any other bond within the adsorbate that was about to part. ", "reaction_energy_eV": {"rev-vdW-DF2": 0.39, "r²SCAN+rVV10": 0.42, "optB88-vdW": 0.55, "RPBE": 0.29, "range": "0.26 eV, 63% of their mean size (0.16 eV without RPBE)", "signs": "agree"}, "in_rev-vdW-DF2": {"apart": {"Si3H8*": "Si to 1 Ni and 1 Si; Si to 2 Ni (×2); H to 1 Ni (×3)", "Cl*": "Cl to 2 Ni", "HCl*": "Cl to 1 Ni", "SiH3SiH2SiH2*": "Si to 3 Ni and 2 Si; H to 1 Ni (×4); Si to 2 Ni (×2)"}, "at_the_top": {"bonds_to_the_slab_Å": {"Si1–Ni(s)": [2.31], "Si5–Ni(s)": [2.28, 2.35], "H6–Ni(s)": [1.57], "Si8–Ni(s)": [2.3, 2.32], "Si8–Si(s)": [2.92], "H10–Ni(s)": [1.61], "Cl12–Ni(s)": [2.34]}, "own_bonds_Å": {"Si1–H2": 1.5, "Si1–H3": 1.51, "Si1–H4": 1.5, "Si1–Si5": 2.79, "Si5–H6": 1.74, "Si5–H7": 1.5, "Si5–Si8": 2.37, "Si8–H9": 1.5, "Si8–H10": 1.68, "H11–Cl12": 1.53}, "bader_charge_e": 0.11, "bader_charges_e": {"Si1": 1.99, "Si5": 1.17, "Si8": 1.24, "Cl12": -0.38}, "work_function_eV": {"clean": 4.95, "with_it": 5.09}, "d_band_centre_of_the_bonded_atoms_when_clean_eV": -1.45, "largest_move_of_a_slab_atom_Å": 0.39, "wavenumbers_cm-1": "749i 57 88 109 118 133 167 193 226 254 260 283 310 403 442 452 482 503 561 593 617 648 678 857 868 893 922 977 1173 1509 1566 2028 2071 2093 2107 2144", "structure_Å": "Si1 0.00 0.00 2.06; H2 -1.45 -0.37 1.88; H3 -0.07 1.03 3.17; H4 0.71 -1.18 2.65; Si5 1.65 2.22 1.69; H6 3.01 3.13 1.10; H7 2.33 1.83 2.96; Si8 -0.02 3.91 1.68; H9 -0.28 4.68 2.94; H10 -1.43 2.99 1.68; H11 1.38 6.19 1.15; Cl12 2.30 7.12 1.95; Ni(s) 1.02 0.70 0.12; Ni(s) 2.82 2.51 -0.33; Si(s) 0.61 2.89 -0.99; Ni(s) 0.19 5.07 -0.30; Ni(s) -1.58 3.23 0.09; Ni(s) 3.15 8.24 0.08"}}, "run_times": ["a search for a fragment's poses with the learned potential PET-MAD (83 atoms): 1,081 s on 16 vCPUs (AMD EPYC).", "a search for a step's saddles with the learned potential PET-MAD (84 atoms): 1,623 s on 16 vCPUs (AMD EPYC).", "rev-vdW-DF2 search for a saddle and its ends in our DFT code, with the learned potential PET-MAD choosing the steps, 2 runs (84 atoms): 922 to 11,055 s each on 16 vCPUs (AMD EPYC, Intel Xeon).", "rev-vdW-DF2 relaxation of a slab in our DFT code (72 atoms): 23 s on 16 vCPUs (AMD EPYC).", "rev-vdW-DF2 single point on a slab in our DFT code, with a search for lower electronic states, 3 runs (72 to 84 atoms): 17 to 387 s each on 16 vCPUs (AMD EPYC, Intel Xeon).", "r²SCAN+rVV10 single point on a slab in our DFT code, with a search for lower electronic states, 2 runs (72 to 84 atoms): 100 to 174 s each on 16 vCPUs (AMD EPYC, Intel Xeon).", "optB88-vdW single point on a slab in our DFT code, with a search for lower electronic states, 2 runs (72 to 84 atoms): 37 to 47 s each on 16 vCPUs (AMD EPYC).", "RPBE single point on a slab in our DFT code, with a search for lower electronic states, 2 runs (72 to 84 atoms): 30 to 153 s each on 16 vCPUs (AMD EPYC, Intel Xeon).", "searches for saddles and their ends with a learned potential, and not DFT (84 atoms): 33 s on one shared H100.", "rev-vdW-DF2 force constants of an adsorbate by finite differences in our DFT code, 2 runs (84 atoms): 457 to 471 s each on 16 vCPUs (AMD EPYC)."]}